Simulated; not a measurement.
{"formula": "BaH2", "space_group": "Pnma", "property": "elastic stiffness", "method": {"name": "r²SCAN, from the stresses under strains of about 1% with the atoms relaxed, at 0 K", "program": "dft", "known_error": "In our tests of r²SCAN on semiconductors and insulators without moments, the bulk modulus was typically 6% from the measured one (167 crystals), and the shear modulus 4%, mostly too high (57)."}, "notes": ["The constants are the independent ones, in Voigt's notation, with x along a and y in the plane of a and b.", "The first three moduli are a polycrystal's, as Hill's means of Reuss's and Voigt's bounds, and they give the sound speeds and the Debye temperature. The hydrostatic bulk modulus is a single crystal's, in the limit of zero pressure. The minimum conductivity is Cahill's estimate of what vibrations alone would carry in the same solid fully disordered, at high temperature, and isn't the crystal's.", "An elastically stable crystal can still have unstable vibrations.", "The remaining notes are on the crystal's structure and ground state.", "The gap in r²SCAN is typically 20 to 30% too narrow, by our tests."], "caution": "The crystal's structure or ground state is in some doubt; see the notes after the results.", "values": {"bulk_modulus_GPa": 31.1, "shear_modulus_GPa": 18.1, "young_modulus_GPa": 45.5, "poisson_ratio": 0.26, "elastically_stable": true, "elastic_constants_GPa": {"C11": 47.4, "C12": 17.2, "C13": 16.8, "C22": 58.8, "C23": 25.2, "C33": 58.5, "C44": 18.2, "C55": 20.0, "C66": 17.6}, "density_g_per_cm3": 4.17, "hydrostatic_bulk_modulus_GPa": 30.7, "bulk_modulus_bounds_GPa": [30.7, 31.5], "shear_modulus_bounds_GPa": [18.0, 18.2], "universal_anisotropy_index": 0.07, "bulk_over_shear_modulus": 1.72, "young_moduli_along_x_y_z_GPa": [40.5, 45.6, 45.6], "linear_compressibilities_along_x_y_z_per_TPa": [14.7, 8.82, 9.08], "longitudinal_sound_speed_km_per_s": 3.64, "transverse_sound_speed_km_per_s": 2.08, "mean_sound_speed_km_per_s": 2.32, "debye_temperature_K": 261, "minimum_lattice_thermal_conductivity_W_per_m_K": 0.62}, "measured": ["Measured: density 4.21 g/cm³ (273 K, printed as specific gravity).", "Measured: density 4.21 g/cm³ (C29).", "Measured: density 4.16 g/cm³."], "structure": {"cell": {"a": 6.806, "b": 4.147, "c": 7.867}, "sites": [["Ba", "4c", 0.2394, 0.25, 0.1136], ["H", "4c", 0.3545, 0.25, 0.4292], ["H", "4c", 0.4712, 0.25, 0.8197]], "relaxed_in": "r²SCAN", "starting_structure": "a measured one from the Crystallography Open Database"}, "ground_state": {"method": "r²SCAN", "program": "dft", "energy_above_hull_meV_per_atom": 0, "magnetic_order": "none"}, "notes_on_the_results": {"notes": ["The remaining notes are on the crystal's structure and ground state.", "Learned potentials relaxed some other structures of this formula and put them higher, and DFT didn't calculate them, so one may still be lower."]}, "run_times": {"this_property": ["r²SCAN relaxation in a fixed cell for the elastic constants, 7 runs (12 atoms, 90 k-points): from 5 s to 8 s (both of those: 3 steps) on 16 vCPUs (AMD EPYC), summing to 46 s."]}}